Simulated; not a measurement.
{"formula": "BaZnTe2O7", "space_group": "Ama2", "property": "vacancy", "of": {"defect": "Zn vacancy", "charge": 0}, "method": {"name": "r²SCAN supercell, relaxed in a fixed cell", "program": "dft", "known_error": "In 25 pure metals the vacancy's energy was 0.3 eV from the measured one on average and up to 1.1 eV off, and five vacancies other than O's in compounds with a gap were 0.2 to 1.1 eV too low; no alloy or metallic compound was checked, and of magnetic compounds only two oxides, whose O vacancies were 0.3 and 0.9 eV too high."}, "notes": ["It is in a supercell of 88 atoms that repeats every 10.2 Å.", "In the compound the chemical potential of Zn is at most its element's, and wherever it is lower, the vacancy costs less by as much.", "Only the neutral defect was calculated, though in a crystal with a gap a charged one may cost less.", "The values leave out spin–orbit coupling.", "The remaining notes are on the crystal's structure and ground state.", "The gap of an oxide of Zn, Cd, In or tetravalent Sn in r²SCAN is often half the real one."], "caution": "Some of these results are doubtful; see the notes after them.", "structure": {"cell": {"a": 5.56, "b": 15.405, "c": 7.323}, "sites": [["Ba", "4b", 0.25, 0.2105, 0], ["Zn", "4b", 0.25, 0.1152, 0.4838], ["Te", "4b", 0.25, 0.4223, 0.7385], ["Te", "4b", 0.25, 0.4266, 0.2547], ["O", "4a", 0, 0, 0.1287], ["O", "4b", 0.25, 0.3654, 0.4985], ["O", "4b", 0.25, 0.4841, 0.9669], ["O", "8c", 0.006, 0.1443, 0.6894], ["O", "8c", 0.0061, 0.3442, 0.8092]], "relaxed_in": "r²SCAN", "starting_structure": "a measured one from the Crystallography Open Database"}, "values": {"formation_energy_with_its_atom_put_in_its_element_eV": 6.61, "element_as": "hcp Zn (space group P6_3/mmc)", "change_of_net_moment_muB": 0.0}, "ground_state": {"method": "r²SCAN", "program": "dft", "energy_above_hull_meV_per_atom": 0, "magnetic_order": "none"}, "notes_on_the_results": {"notes": ["With no atom moved, it would take 7.51 eV in a run without spin, and perhaps far less with spin. In the unrelaxed cell, electrons or holes crowd the bands, for which our own rough estimate has taken 0.17 eV off. Without such corrections, relaxing gains 1.08 eV.", "Relaxing moves the nearest atoms: 5 O by between 0.37 Å inwards and 0.13 Å outwards. That counts only the distance from the site, and the whole move is up to 0.79 Å. The distances that shorten by 0.4 Å or more, to under 3.6 Å, are 1 O–O from 2.79 to 1.45 Å, 2 O–Te from 3.75 to 3.04 Å and 1 O–O from 3.94 to 3.10 Å.", "The crystal's gap in r²SCAN is 2.44 eV, and the vacancy leaves no level deep in it, and no free electrons or holes. Its empty levels lie down to about 0.1 eV under the conduction band.", "A learned potential (PET-OMat) gave DFT its first guess, and found no other low minimum by pushing the atoms around this vacancy. Four further starting structures for DFT had a new bond between two of the vacancy's anions. One of those gave the lowest form. Also relaxed: the same site from its first guess, 0.01 eV higher (its largest move is O's 0.23 Å); the same site from a starting structure with bonded anions, 0.16 eV higher (its largest move is O's 0.95 Å and its shortest new contact is O–O at 1.43 Å); the same site from a starting structure with bonded anions, 1.25 eV higher (its largest move is O's 0.68 Å and its shortest new contact is O–O at 1.51 Å); the same site from a starting structure with bonded anions, 2.15 eV higher."]}, "run_times": {"this_property": ["The learned potential PET-OMat, relaxations of a supercell with a vacancy (87 atoms, 1 defect position): 2.5 min on 16 vCPUs (AMD EPYC).", "r²SCAN relaxation in a fixed cell, 7 runs (9 k-points): from 44 s (87 atoms, 6 steps) to 2.0 min (87 atoms, spin-polarised, 6 steps) on 16 vCPUs (AMD EPYC), summing to 8.3 min.", "r²SCAN single point, 13 runs (87 atoms): from 28 s (9 k-points) to 3.4 min (9 k-points, spin-polarised) on 16 vCPUs (AMD EPYC), summing to 15 min.", "r²SCAN single point, 2 runs (22 atoms): 21 s (36 k-points) and 34 s (72 k-points) on 4 vCPUs (AMD EPYC).", "Together these used 6.9 vCPU-hours.", "Its runs, timed or not, include those on the perfect crystal, but not any shared ones behind its element's energy."]}}